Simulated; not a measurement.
{"formula": "Cs2HfF6", "space_group": "P-3m1", "property": "relaxed structure and ground state", "method": {"name": "revPBE+D3", "program": "dft", "in_general": "The crystal is relaxed with density functional theory in a plane-wave PAW code, using revPBE+D3, with spin. That is revPBE, a GGA functional, with the D3(BJ) correction for dispersion forces. DFT starts from a learned potential's guess (PET-MAD or PET-OMat) where that lies near the starting structure, and from the starting structure too where the guess goes far. A few collinear magnetic orders are tried wherever a moment survives, and the relaxation keeps the starting symmetry unless such an order lowers it. All this is at 0 K, for perfectly ordered crystals, without zero-point energy, spin–orbit coupling or a Hubbard U."}, "structure": {"cell": {"a": 6.542, "c": 5.18}, "sites": [["Cs", "2d", "1/3", "2/3", 0.3068], ["Hf", "1a", 0, 0, 0], ["F", "6i", 0.1491, 0.8509, 0.7828]], "relaxed_in": "revPBE+D3", "starting_structure": "a measured one from the Crystallography Open Database", "before_relaxation": {"space_group": "P-3m1", "cell": {"a": 6.39, "c": 5}, "sites": [["Cs", "2d", "1/3", "2/3", 0.308], ["Hf", "1a", 0, 0, 0], ["F", "6i", 0.16, 0.84, 0.802]]}}, "values": {"volume_Å3_per_atom": 21.33, "density_g_per_cm3": 4.83, "formation_energy_eV_per_atom": -3.418, "band_gap_eV": 7.38, "least_direct_gap_eV": 7.38, "magnetic_order": "none"}, "measured": ["Measured at an unlisted temperature: a = 6.390 Å and c = 5.000 Å (Bode and Teufer, Zeitschrift für anorganische und allgemeine Chemie 283, 18, 1956; COD 1534289). The relaxed volume is 8.6% larger. In the measured cell, the relaxed fractional coordinates put every atom within 0.16 Å of its measured place."], "notes_on_the_results": {"notes": ["Relaxed Cs₂HfF₆: space group P-3m1, 9 atoms in the primitive cell, 21.33 Å³ per atom, 4.83 g/cm³", "Neighbours: Cs has 12 F (3 at 3.23, 6 at 3.31 and 3 at 3.42 Å) [CsF₁₂ anticuboctahedron]. Hf has 6 F at 2.03 Å [HfF₆ octahedron]. F has 1 Hf at 2.03 Å and 4 Cs (1 at 3.23, 2 at 3.31 and 1 at 3.42 Å).", "DFT ends in this structure both from the starting structure and from a learned potential's guess.", "Formation energy: −3.418 eV per atom, from bcc Cs (space group Im-3m), hcp Hf (space group P6_3/mmc) and F₂ molecules.", "Magnetism: no moments survive from a start with parallel spins.", "Band gap (revPBE+D3): 7.38 eV, direct, at Γ. The valence bands are as high at a point near k = (0, 0, 0.24), to within 0.01 eV. Here k is in the reciprocal axes of the conventional cell."]}, "run_times": {"this_calculation": ["revPBE+D3 single point, 3 runs (9 atoms): from 3 s (60 k-points, spin-polarised) to 3 s (243 k-points) on 4 vCPUs (AMD EPYC), summing to 9 s.", "revPBE+D3 relaxation, 2 runs (9 atoms): 4 s (36 k-points, 4 steps) and 10 s (60 k-points, 7 steps) on 4 vCPUs (AMD EPYC).", "revPBE+D3 single point with band energies, 2 runs (9 atoms, 60 k-points): 2 s (bands at 21 k-points) and 4 s (bands at 52 k-points) on 4 vCPUs (AMD EPYC).", "s-dftd3, D3 dispersion energies at several volumes (9 atoms): 1 s on 4 vCPUs (Intel Xeon).", "Together these used 2.0 vCPU-minutes."]}}